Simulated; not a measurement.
{"formula": "SnVSbO6", "space_group": "P-31c", "property": "band gap", "method": {"name": "HSE06, without phonons or spin–orbit coupling, but for the values that name the coupling", "program": "dft", "known_error": "In our tests on seven magnetic oxides of Ti or V, HSE06's gap was 0.9 to 2.2 eV wider than the measured one."}, "notes": ["Whether the gap is direct is judged in the zone of the magnetic cell, which is twice as large as the crystal's primitive cell and folds its bands.", "HSE06 can hold up moments and open a false gap in a compound that is really a metal, as many with one d electron or a mixed valence are.", "That is with the moments along c, and is only an estimate, since a magnet's band edges may be other states in the two methods.", "The remaining notes are on the crystal's structure and ground state.", "r²SCAN+U can choose the wrong magnetic order, or give one to a crystal that really has none."], "caution": "The crystal's structure or ground state is in some doubt; see the notes after the results.", "structure": {"cell": {"a": 5.124, "c": 8.873}, "sites": [["Sn", "2b", 0, 0, 0], ["V", "2c", "1/3", "2/3", 0.25], ["Sb", "2d", "2/3", "1/3", 0.25], ["O", "12i", 0.0036, 0.3424, 0.6301]], "relaxed_in": "r²SCAN+U (U = 1 eV on V)", "starting_structure": "a calculated one from the Alexandria database"}, "values": {"band_gap_eV": 1.99, "gap_type": "direct", "least_direct_gap_eV": 1.99, "band_gap_with_spin_orbit_eV": 2.0, "sizes_of_the_largest_moments_within_atomic_spheres_μB": {"V": 1.54}}, "ground_state": {"method": "r²SCAN+U", "program": "dft", "energy_above_hull_meV_per_atom": 81, "band_gap_eV": 0.91, "band_gap_with_spin_orbit_eV": 0.92, "magnetic_order": "antiferromagnetic"}, "notes_on_the_results": {"notes": ["The gap with spin–orbit coupling is HSE06's, plus the 0.01 eV that the coupling adds to the gap in r²SCAN+U on this structure.", "The remaining notes are on the crystal's structure and ground state.", "Another structure of this formula, one built by analogy with a form of CrSnSbO₆, in space group P4_2nm, lies 81 meV per atom below the crystal."]}, "run_times": {"this_property": ["HSE06 single point with band energies (36 atoms, 16 k-points, bands at 4 k-points, spin-polarised): 90 s on 16 vCPUs (AMD EPYC)."]}}